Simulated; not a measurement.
{"formula": "Zn4P6N12S", "space_group": "I-43m", "property": "second-order optical susceptibility", "method": {"name": "r²SCAN perturbation theory to third order, for the electrons at low frequency with the ions held", "program": "The DFT code, with our own scripts for the figures over directions", "known_error": "In our tests on 17 crystals with gaps over 1.5 eV in r²SCAN, a main entry was typically 15% from the one measured with infrared light and at worst 3 times it, in NaNO₂, and small entries were far rougher."}, "notes": ["The response has local fields but no excitons, and keeps r²SCAN's own gap, which is about 4.8 eV on its k-mesh, though a mesh can miss the band edges.", "d is half of χ⁽²⁾, in Voigt's notation with x, y and z along a, b and c. Symmetry, and Kleinman's at low frequency, gives the entries that aren't listed, and all change sign in the inverted crystal.", "A powder's d is Kurtz and Perry's root mean square over orientations, which ignores phase matching. The largest d is a size, without its sign.", "Miller's ratio is the powder's d over the cube of the mean linear susceptibility.", "A direction in square brackets is a lattice vector's.", "The remaining notes are on the crystal's structure and ground state.", "The gap in r²SCAN is typically 20 to 30% too narrow, by our tests."], "structure": {"cell": {"a": 8.176}, "sites": [["Zn", "8c", 0.1658, 0.1658, 0.1658], ["P", "12d", 0.25, 0.5, 0], ["N", "24g", 0.1401, 0.1401, 0.41], ["S", "2a", 0, 0, 0]], "relaxed_in": "r²SCAN", "starting_structure": "a calculated one from the Materials Project"}, "values": {"powder_d_pm_per_V": 2.56, "largest_d_with_pump_and_harmonic_polarised_alike_pm_per_V": 3.49, "light_polarised_for_that_d": "along [111]", "d_pm_per_V": {"d14": 3.02}, "refractive_index": 2.055, "miller_ratio_pm_per_V": 0.076}, "ground_state": {"method": "r²SCAN", "program": "dft", "energy_above_hull_meV_per_atom": 0, "magnetic_order": "none"}, "run_times": {"this_property": ["r²SCAN DFPT Raman tensors and χ⁽²⁾ with their ground state (23 atoms, 3×3×3 k-mesh, further k-points of its own for the field's response): 56 s on 16 vCPUs (AMD EPYC)."]}}